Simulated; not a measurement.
{"formula": "CaNp4O12", "space_group": "C2/m", "property": "magnetic ground state among collinear orders", "method": {"name": "r²SCAN", "program": "dft", "known_error": "On compounds of Ce, Yb and the actinides in our tests, it told rightly whether a magnet has a net moment or is an antiferromagnet in 29 of 41, and gave moments to 30 of 43 that have no magnetic order."}, "notes": ["The moments are spins alone, and a site's is that within a sphere whose radius is about 0.4 of its atom's shortest bond.", "A label such as Np2 counts that element's sites, in the structure's order.", "The values with spin–orbit coupling rest on a further run, with no atom moved and the spins started along c. All the others leave it out. A small change in an actinide's spin doesn't show that the coupling matters little.", "A partly filled 5f shell has several states in r²SCAN, and a calculation can end in one that is up to 0.1 eV per atom above the lowest, with another gap and another ranking of the magnetic orders. An order of the 5f electrons can distort a crystal far more here than it really does: in our tests it strained a cubic one by 3.5%.", "The moments on neptunium are the spins alone, without the orbital moment, which opposes the spin and is usually as large or larger. The real moments on neptunium, and their order, may be quite different, or they may vanish.", "r²SCAN puts the filled 5f levels of neptunium too high and the empty ones too low, so the real gap may be much wider than r²SCAN's, as it was by 1.5 to 2 eV in our tests of three dioxides.", "The ground state's band edges weren't searched for again with spin–orbit coupling, so its gap with that may be too wide. The ground state's two gaps alone don't show whether spin–orbit coupling has inverted the bands.", "With spin–orbit coupling a gap in r²SCAN is usually too narrow, unless the bands are inverted, so it needn't be nearer the real one than the gap without."], "caution": "Some of these results are doubtful; see the notes after them.", "structure": {"cell": {"a": 11.314, "b": 8.241, "c": 8.075, "beta": 132.74}, "sites": [["Ca", "2a", 0, 0, 0], ["Np", "4e", 0.25, 0.25, 0], ["Np", "4f", 0.25, 0.25, 0.5], ["O", "4i", 0.2169, 0, 0.4074], ["O", "4i", 0.2383, 0, 0.0451], ["O", "8j", 0.0232, 0.2489, 0.834], ["O", "8j", 0.2078, 0.2115, 0.6989]], "relaxed_in": "r²SCAN", "starting_structure": "a calculated one from the Alexandria database"}, "values": {"magnetic_order": "antiferromagnetic", "kind_of_order_is_decided_in_this_method": true, "net_moment_μB_per_formula_unit": 0.0, "site_moments_μB": {"Np2": [1.7, -1.7], "Np1": [0.96, -0.96], "O4": [0.09, -0.09, 0.04, -0.04], "O3": [0.04, -0.04]}, "with_spin_orbit": {"sizes_of_spin_moments_μB": {"Np": {"from": 0.88, "to": 1.58}}}, "without_it_on_the_same_k_points": {"sizes_of_spin_moments_μB": {"Np": {"from": 0.96, "to": 1.7}}}, "list_of_orders_from_another_structure_or_filling": [{"order": "spins opposed in half of the Np–Np pairs at 4.02 Å and half at 4.11 Å", "energy_meV_per_magnetic_atom": -5.8}, {"order": "the ground state's order (spins opposed in half of the Np–Np pairs at 4.02 Å and 3/4 at 4.11 Å)", "energy_meV_per_magnetic_atom": -4.4}, {"order": "parallel spins", "energy_meV_per_magnetic_atom": 0}, {"order": "spins opposed in none of the Np–Np pairs at 4.02 Å and half at 4.11 Å", "energy_meV_per_magnetic_atom": 0.2}, {"order": "spins opposed in all of the Np–Np pairs at 4.02 Å and all at 4.11 Å", "energy_meV_per_magnetic_atom": 64}]}, "ground_state": {"method": "r²SCAN", "program": "dft", "energy_above_hull_meV_per_atom": 66}, "notes_on_the_results": {"notes": ["By their coarse meshes of k-points, the list's energies can be several meV off.", "The runs in the list of orders had another structure, spin state or filling of the orbitals than the ground state, so their energies don't measure the coupling of its spins.", "The crystal's relaxation began in space group I4/mmm with 17 atoms in the primitive cell, and didn't keep that symmetry.", "Spins are opposed in half of the Np1–Np2 pairs at 4.04 Å and in all of the Np1–Np1 pairs at 4.12 Å. The pairs that O bridges at over 140° are Np–O–Np at 4.04 Å (153 to 154°) and 4.16 Å (153°), half opposed; and Np–O–Np at 4.12 Å (149 to 155°), all opposed.", "This is the lowest state found from ten collinear starts. The list's distances and energies, per Np, are from rougher runs with fewer k-points, on the structure to which parallel spins first relaxed. With the two compared states relaxed and with the full k-points, this state lies 3.4 meV per Np below parallel spins. The order that is lowest in the list has no final run to set against this one, so the pattern of the opposed spins is in doubt. The list leaves out further states, from +1.5 up. In the list, the states at −5.8, 0, +0.2 and +64 are metals.", "Parallel spins gain 148 meV per Np by a distortion that changes the crystal's symmetry, to which an opposed order led, and the comparison allows for that. Much of that gain may come from another filling of the f orbitals, and not from the atoms' moves."]}}